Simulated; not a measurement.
{"formula": "Sr2BiFeO5", "space_group": "Cmc2_1", "property": "band gap", "method": {"name": "HSE06, without phonons or spin–orbit coupling, but for the values that name the coupling", "program": "dft", "known_error": "In our tests on 44 magnetic insulators of 3d metals, HSE06 missed the measured gap, mostly an edge of absorption, by 0.7 eV on average, and was usually too wide."}, "notes": ["Whether the gap is direct is judged in the zone of the magnetic cell, which is twice as large as the crystal's primitive cell and folds its bands.", "Excitations within a partly filled d shell can absorb light far below this gap.", "That is with the moments along c, and is only an estimate, since a magnet's band edges may be other states in the two methods.", "The remaining notes are on the crystal's structure and ground state.", "r²SCAN+U can choose the wrong magnetic order, or give one to a crystal that really has none."], "structure": {"cell": {"a": 3.505, "b": 13.879, "c": 11.608}, "sites": [["Sr", "4a", 0, 0.0863, 0], ["Sr", "4a", 0, 0.1598, 0.3062], ["Bi", "4a", 0, 0.1955, 0.5839], ["Fe", "4a", 0, 0.4617, 0.243], ["O", "4a", 0, 0.0051, 0.6862], ["O", "4a", 0, 0.2621, 0.9541], ["O", "4a", 0, 0.3266, 0.2209], ["O", "4a", 0, 0.3377, 0.6413], ["O", "4a", 0, 0.4918, 0.8919]], "relaxed_in": "r²SCAN+U (U = 2.5 eV on Fe)", "starting_structure": "a calculated one from the Alexandria database"}, "values": {"band_gap_eV": 3.42, "gap_type": "indirect", "least_direct_gap_eV": 3.48, "band_gap_with_spin_orbit_eV": 3.34, "sizes_of_the_largest_moments_within_atomic_spheres_μB": {"Fe": 3.71, "O": 0.23}}, "ground_state": {"method": "r²SCAN+U", "program": "dft", "energy_above_hull_meV_per_atom": 78, "band_gap_eV": 2.59, "band_gap_with_spin_orbit_eV": 2.51, "magnetic_order": "antiferromagnetic"}, "notes_on_the_results": {"notes": ["The gap with spin–orbit coupling is HSE06's, less the 0.08 eV that the coupling takes from the gap in r²SCAN+U on this structure."]}, "run_times": {"this_property": ["HSE06 single point with band energies (36 atoms, 12 k-points, bands at 9 k-points, spin-polarised): 2.4 min on 16 vCPUs (AMD EPYC)."]}}